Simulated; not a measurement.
{"step": "RhCl(CO)2* + SiCl3* → Rh(CO)2* + SiCl4*", "face": "MnP-type RhSi(011)", "about": "Part of a network of reactions for the thermal atomic layer deposition of RhSi on itself. The slab was cut from the crystal at rev-vdW-DF2's lattice (a = 5.570, b = 3.107, c = 6.393 Å), and is 7.0 Å thick, with its lowest 50% of atoms held and Si outermost. In rev-vdW-DF2 it had the lowest surface energy of 38 endings of 9 low-index faces that aren't polar, each in its smallest cell, at chemical potentials midway between those of the film's equilibria with its two neighbouring solids. In rev-vdW-DF2's tests of this slab with Cl, CO and an adatom, a finer k-mesh than the energies' moved an energy of adsorption by up to 0.02 eV (1.2%), and more held layers by 0.05 eV (3.8%), where the percentages are of those energies' mean size. The film is taken to be this form of the crystal, though it may grow in another, or be amorphous.", "method": "Plane-wave PAW DFT in our DFT code. rev-vdW-DF2 made the structures and vibrations, from starts that learned potentials proposed, and r²SCAN+rVV10, optB88-vdW and RPBE are single points on those structures. optB88-vdW is close kin to rev-vdW-DF2, so their agreement shows little, and RPBE has no dispersion, so it binds large fragments too weakly. A star marks what is adsorbed. Each fragment is alone in its cell on a clean face, where a film that grows is crowded and rough. Energies are electronic, with no zero-point energy unless they say so. The slab is Rh48Si48, with its lowest 48 atoms held, in a cell of 1.58 nm² by 25 Å, with a dipole correction. Its k-mesh is 2×2 shifted for structures and 2×2 shifted for energies, which are extrapolated from a Gaussian smearing of 0.2 eV. Each energy had a search for lower electronic states. rev-vdW-DF2's also tested for a magnet, and the other methods have spin only where it found one. Wavenumbers are with the slab held still, so by the reduced mass the stretch of a bond to one of its atoms is too low, by up to about half where that atom is much the lighter. Reactants and products are each at their lowest found, and apart, from runs that aren't among those timed here. For a metal complex that any cycle doses, a whole silane, H2, O2, O3 and N2O, that is only among the forms in which it lands from the gas. Atoms count as bonded within 1.22 times the sum of their covalent radii plus 0.1 Å, and hollows of different stacking aren't told apart.", "search": "The learned potential PET-MAD began 36 scans and 80 guesses with the bonds half made, and refined the lowest, which it also tried at 24 other places. Another learned potential climbed from 32 copies of the lowest tops. DFT tried 2 of the lowest paths, and a lower one may exist. Moves between sites and conformers are taken to be faster than the step. One calculator jumped between all these structures, which is the likely cause of any warning on its trajectory's energy.", "known_errors": ["Against 15 barriers of small molecules on Ru, Rh, Ir and NiAl, derived from measurements (three are those of functionals that match molecular beams, one of them RPBE), the mean absolute error was 0.41 eV (46% of the mean size) in rev-vdW-DF2, 0.50 (55%) in r²SCAN+rVV10, 0.35 (39%) in optB88-vdW and 0.16 (18%) in RPBE. On average rev-vdW-DF2 put the 7 from the gas 0.56 eV (77%) too low, the 5 splittings on the surface 0.29 eV (31%) too low and the 3 recombinations 0.28 eV (22%) too high. In rev-vdW-DF2, 29 differences between them of over 0.2 eV (0.87 on average) were 58% off, and 86% had the right sign. So rev-vdW-DF2 missed our pass mark (0.2 eV and 25%, with differences under 50% off and 85% right in sign). RPBE met it. Trends between faces are barely tested. No measured case had a halogen, a precursor or a large ligand, or was on Mo or a silicide.", "In all 26 whole reactions that were checked against tabulated enthalpies (of metal halides, carbonyls and RuO₄), all four methods put the way from the gaseous precursor to the film too far uphill, by a mean 1.6 to 1.9 eV a molecule (47% to 57% of the mean size). Their spread doesn't show this error, and how it's shared among the steps is unknown.", "A random 162 steps were searched again on PET-MAD alone, about three times as hard and from another seed. In rev-vdW-DF2 its top was over 0.1 eV lower (about 14% of a typical barrier) in 24, and that much higher in 11. Only 10 of the lower ones were converged saddles that lead to the products, and those were at most 0.5 eV lower.", "As a test of the program alone, VASP made r²SCAN+rVV10 single points on the same structures for 1099 steps of smaller fragments without spin. Its barriers differed from our DFT code's by a mean 0.004 eV (0.6% of their mean size), and by at most 0.03."], "outcome": "On the lowest proposed path DFT couldn't converge this step's saddle, so the barrier is only an estimate, which may be too high or too low. The top is no stationary point: DFT relaxed it with its reacting coordinates held where PET-MAD's path was highest, and with springs on any other bond within the adsorbate that was about to part. ", "reaction_energy_eV": {"rev-vdW-DF2": 0.75, "r²SCAN+rVV10": 0.77, "optB88-vdW": 0.62, "RPBE": -0.03, "range": "0.80 eV, 147% of their mean size (0.15 eV without RPBE)", "signs": "too near zero to tell"}, "in_rev-vdW-DF2": {"apart": {"RhCl(CO)2*": "Rh to 4 Rh and 2 Si; C to 1 Rh (×2); Cl to 1 Si", "SiCl3*": "Si to 1 Rh", "Rh(CO)2*": "Rh to 4 Rh and 2 Si", "SiCl4*": "no bond to the slab"}, "at_the_top": {"bonds_to_the_slab_Å": {"Rh1–Si(s)": [2.43, 2.43], "Rh1–Rh(s)": [2.79, 2.99], "Cl6–Rh(s)": [2.65], "Cl7–Si(s)": [2.2], "Si8–Rh(s)": [2.3]}, "own_bonds_Å": {"Rh1–C2": 1.93, "C2–O3": 1.15, "Rh1–C4": 1.9, "C4–O5": 1.15, "Rh1–Cl6": 2.49, "Cl7–Si8": 2.56, "Si8–Cl9": 2.07, "Si8–Cl10": 2.11}, "bader_charge_e": -0.88, "bader_charges_e": {"Rh1": 0.11, "C2": 0.96, "O3": -1.1, "C4": 0.97, "O5": -1.11, "Cl6": -0.49, "Cl7": -0.69, "Si8": 1.88, "Cl9": -0.71, "Cl10": -0.7}, "work_function_eV": {"clean": 4.84, "with_it": 5.19}, "d_band_centre_of_the_bonded_atoms_when_clean_eV": -2.06, "largest_move_of_a_slab_atom_Å": 0.22, "wavenumbers_cm-1": "115i 31 37 41 58 65 73 77 86 98 112 119 129 139 157 160 181 232 250 285 313 346 408 430 444 467 481 525 1995 2023"}}, "notes": ["SiCl4* is taken as it lands from the gas, with no full bond from its Si to the slab. A form with one may be much lower, and may be the one in which it lands on another face.", "In rev-vdW-DF2, r²SCAN+rVV10, optB88-vdW the top lies below the reactants or the products, so the barrier is only the rise to the higher of those."], "run_times": ["a search for a fragment's poses with the learned potential PET-MAD (102 atoms): 1,365 s on 16 vCPUs (AMD EPYC).", "a search for a step's saddles with the learned potential PET-MAD (106 atoms): 2,914 s on 16 vCPUs (AMD EPYC).", "rev-vdW-DF2 search for a saddle and its ends in our DFT code, with the learned potential PET-MAD choosing the steps, 2 runs (106 atoms): 841 to 1,971 s each on 16 vCPUs (Intel Xeon).", "rev-vdW-DF2 relaxation of a slab in our DFT code (96 atoms): 34 s on 16 vCPUs (AMD EPYC).", "rev-vdW-DF2 single point on a slab in our DFT code, with a search for lower electronic states, 3 runs (96 to 106 atoms): 30 to 254 s each on 16 vCPUs (AMD EPYC).", "r²SCAN+rVV10 single point on a slab in our DFT code, with a search for lower electronic states, 2 runs (96 to 106 atoms): 138 to 200 s each on 16 vCPUs (AMD EPYC).", "optB88-vdW single point on a slab in our DFT code, with a search for lower electronic states, 2 runs (96 to 106 atoms): 26 to 64 s each on 16 vCPUs (AMD EPYC).", "RPBE single point on a slab in our DFT code, with a search for lower electronic states, 2 runs (96 to 106 atoms): 19 to 32 s each on 16 vCPUs (AMD EPYC).", "searches for saddles and their ends with a learned potential, and not DFT (106 atoms): 35 s on one shared H100.", "rev-vdW-DF2 force constants of an adsorbate by finite differences in our DFT code, 2 runs (106 atoms): 561 to 955 s each on 16 vCPUs (AMD EPYC, Intel Xeon)."]}